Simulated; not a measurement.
{"formula": "AuSc3O6", "space_group": "P-1", "property": "surface energy and band edges", "of": {"face": "(1 0 0)", "termination": "O, with Sc at 0.27 Å beneath it as cut"}, "method": {"name": "r²SCAN on a slab, with HSE06 for the band edges that are marked so", "program": "dft", "known_error": "In our tests on ten faces, ionisation energies were on average 0.4 eV off in HSE06 and 0.8 in r²SCAN, and up to 1.1 and 1.7 too low (MgO), and seven faces' affinities 0.3 and 0.4 eV off on average, and up to 0.9 and 1.2; the surface energy is untested."}, "notes": ["The cut parts a slightly buckled plane of atoms, and a face that ends in the whole plane can have very different values.", "The cut breaks 22.3 Sc–O (2.12 to 2.27 Å) bonds per nm², for the two new faces together.", "The slab is bare and stoichiometric. A learned potential (PET-OMat) chose its cut and starting positions, from which r²SCAN relaxed it, with its middle held. A reconstruction may have been missed.", "The values leave out spin–orbit coupling.", "The remaining notes are on the crystal's structure and ground state.", "In our tests on compounds of Rh, Ir, Pd, Pt or Au with oxygen or a halogen, the gap in r²SCAN was typically 30 to 50% narrower than HSE06's, which may itself be too wide."], "values": {"surface_energy_J_per_m2": 1.5, "ionisation_energy_eV": 5.76, "electron_affinity_eV": 3.55, "ionisation_energy_hse06_eV": 6.55, "electron_affinity_hse06_eV": 3.05, "gap_at_face_eV": 2.21, "tensile_surface_stress_averaged_over_directions_N_per_m": -0.3, "outer_atoms_move_out_from_slab_middle_A": {"O": -0.17}}, "structure": {"cell": {"a": 3.272, "b": 5.285, "c": 6.785, "alpha": 88.46, "beta": 77.81, "gamma": 89}, "sites": [["Au", "1a", 0, 0, 0], ["Sc", "1b", 0, 0, 0.5], ["Sc", "2i", 0.386, 0.5292, 0.758], ["O", "2i", 0.1228, 0.1981, 0.2253], ["O", "2i", 0.1732, 0.6672, 0.1032], ["O", "2i", 0.4717, 0.2552, 0.5413]], "relaxed_in": "r²SCAN", "starting_structure": "a calculated one, made by putting other elements into a structure from the Materials Project or the Crystallography Open Database and relaxing it with the learned potential PET-OMat", "slab": {"atoms": 60, "thickness_A": 19.2, "surface_cell": {"a": 5.29, "b": 6.78, "gamma": 88.5}}}, "ground_state": {"method": "r²SCAN", "program": "dft", "energy_above_hull_meV_per_atom": 20, "magnetic_order": "none"}, "run_times": {"this_property": ["The learned potential PET-OMat, first guess at the structure, which DFT may not use (10 atoms): 10 s on 4 vCPUs (Intel Xeon).", "The learned potential PET-OMat, screening and relaxations of candidate slabs, 3 runs (at most 128 atoms): from 60 s (1 face) to 4.1 min (15 faces) on 16 vCPUs (AMD EPYC), summing to 6.5 min.", "r²SCAN relaxation in a fixed cell, 6 runs (cell with vacuum): from 30 s (40 atoms, 9 k-points, 6 steps) to 53 s (60 atoms, 9 k-points, 6 steps) on 16 vCPUs (Intel Xeon), summing to 3.8 min.", "r²SCAN single point, 6 runs (12 k-points, cell with vacuum): from 23 s (40 atoms) to 56 s (60 atoms) on 16 vCPUs (Intel Xeon), summing to 3.4 min.", "r²SCAN single point, 6 runs: from 12 s (10 atoms, 108 k-points) to 43 s (40 atoms, 4 k-points, cell with vacuum) on 4 vCPUs (Intel Xeon), summing to 2.7 min.", "r²SCAN single point with band energies, 3 runs (60 atoms, 12 k-points, cell with vacuum): from 26 s to 62 s (both of those: bands at 20 k-points) on 16 vCPUs, summing to 2.4 min.", "r²SCAN single point with band energies, 2 runs (10 atoms, bands at 1 k-point): 11 s (72 k-points) and 12 s (84 k-points) on 4 vCPUs (Intel Xeon).", "HSE06 single point with band energies (10 atoms, 84 k-points, bands at 3 k-points): 18 s on 16 vCPUs (Intel Xeon).", "HSE06 single point, 3 runs (40 atoms, cell with vacuum): from 46 s to 78 s (both of those: 4 k-points) on 16 vCPUs (Intel Xeon), summing to 2.9 min.", "Together these used 5.3 vCPU-hours.", "These runs were for 3 cuts of its faces together."]}}